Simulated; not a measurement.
{"formula": "TaAuZn2", "space_group": "P4mm", "property": "plasma frequency and Fermi velocity", "method": {"name": "r²SCAN", "program": "The DFT code and BoltzTraP2 26.3.1", "known_error": "In our tests on 28 metals, its plasma frequencies missed the measured ones by 13% in the median and were mostly too high, most of all in the magnets Fe and FeSn, at 1.7 and 2.6 times the measured."}, "notes": ["BoltzTraP2 interpolated the bands from 288 irreducible k-points. The sums over the Fermi surface are at 300 K, without spin–orbit coupling. The plasma frequency is Drude's, unscreened. All electrons are taken to have one mean free path λ, which isn't calculated. Correlations that make electrons heavier are left out."], "values": {"plasma_frequency_eV": 5.62, "rms_fermi_velocity_1e5_m_per_s": 8.3, "resistivity_times_mean_free_path_1e-16_ohm_m2": 13.2, "lowest_plasma_frequency_eV": 4.6, "highest_plasma_frequency_eV": 6.07, "resistivity_times_mean_free_path_along_best_axis_1e-16_ohm_m2": 11.1, "resistivity_times_mean_free_path_along_worst_axis_1e-16_ohm_m2": 20.9}, "structure": {"cell": {"a": 2.911, "c": 7.361}, "sites": [["Ta", "1a", 0, 0, 0], ["Au", "1b", 0.5, 0.5, 0.2787], ["Zn", "1a", 0, 0, 0.5249], ["Zn", "1b", 0.5, 0.5, 0.7482]], "relaxed_in": "r²SCAN", "starting_structure": "a calculated one from the Alexandria database"}, "ground_state": {"method": "r²SCAN", "program": "dft", "energy_above_hull_meV_per_atom": 86, "magnetic_order": "none"}, "notes_on_the_results": {"notes": ["The plasma frequency is 6.07 eV in the ab plane and 4.60 along c, with a root mean square of 5.62. On their own k-mesh, these sums have 0.27 states per eV and atom at the Fermi level.", "The resistivity times λ is 11.1 × 10⁻¹⁶ Ω m² in the ab plane and 20.9 along c, with a harmonic mean of 13.2."]}, "run_times": {"this_property": ["r²SCAN single point with band energies, 3 runs (4 atoms, 726 k-points): from 7 s (bands at 126 k-points) to 14 s (bands at 320 k-points) on 4 vCPUs (AMD EPYC), summing to 29 s.", "BoltzTraP2, band interpolation and Boltzmann transport, 2 runs (4 atoms, 3 bands): 10 s (126 irreducible k-points) and 11 s (288 irreducible k-points) on 4 vCPUs (Intel Xeon).", "Together these used 3.3 vCPU-minutes."]}}